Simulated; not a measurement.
{"formula": "Ca2Ir4ZnGa3", "space_group": "P-4m2", "property": "plasma frequency and Fermi velocity", "method": {"name": "r²SCAN", "program": "The DFT code and BoltzTraP2 26.3.1", "known_error": "In our tests on 28 metals, its plasma frequencies missed the measured ones by 13% in the median and were mostly too high, most of all in the magnets Fe and FeSn, at 1.7 and 2.6 times the measured."}, "notes": ["BoltzTraP2 interpolated the bands from 288 irreducible k-points. The sums over the Fermi surface are at 300 K, without spin–orbit coupling. The plasma frequency is Drude's, unscreened. All electrons are taken to have one mean free path λ, which isn't calculated. Correlations that make electrons heavier are left out."], "structure": {"cell": {"a": 4.207, "c": 10.197}, "sites": [["Ca", "2g", 0, 0.5, 0.2432], ["Ir", "1a", 0, 0, 0], ["Ir", "1b", 0.5, 0.5, 0], ["Ir", "2g", 0, 0.5, 0.6315], ["Zn", "1c", 0.5, 0.5, 0.5], ["Ga", "1d", 0, 0, 0.5], ["Ga", "2g", 0, 0.5, 0.8714]], "relaxed_in": "r²SCAN", "starting_structure": "a calculated one from the Alexandria database"}, "values": {"plasma_frequency_eV": 3.36, "rms_fermi_velocity_1e5_m_per_s": 4.62, "resistivity_times_mean_free_path_1e-16_ohm_m2": 22.3, "lowest_plasma_frequency_eV": 2.33, "highest_plasma_frequency_eV": 3.78, "resistivity_times_mean_free_path_along_best_axis_1e-16_ohm_m2": 18.2, "resistivity_times_mean_free_path_along_worst_axis_1e-16_ohm_m2": 40.2}, "ground_state": {"method": "r²SCAN", "program": "dft", "energy_above_hull_meV_per_atom": 24, "magnetic_order": "none"}, "notes_on_the_results": {"notes": ["The plasma frequency is 3.78 eV in the ab plane and 2.33 along c, with a root mean square of 3.36. On their own k-mesh, these sums have 0.37 states per eV and atom at the Fermi level.", "The resistivity times λ is 18.2 × 10⁻¹⁶ Ω m² in the ab plane and 40.2 along c, with a harmonic mean of 22.3."]}, "run_times": {"this_property": ["r²SCAN single point with band energies (10 atoms, 256 k-points, bands at 50 k-points): 23 s on 4 vCPUs (AMD EPYC).", "r²SCAN single point with band energies, 4 runs (10 atoms, 256 k-points): from 11 s (bands at 126 k-points) to 26 s (bands at 320 k-points) on 16 vCPUs (AMD EPYC), summing to 74 s.", "BoltzTraP2, band interpolation and Boltzmann transport, 3 runs (10 atoms, 9 bands): from 5 s (50 irreducible k-points) to 5 s (288 irreducible k-points) on 4 vCPUs (AMD EPYC), summing to 15 s.", "Together these used 22 vCPU-minutes."]}}